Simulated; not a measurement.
{"step": "AlH(hfac)* → AlH* + hfac*", "abbreviations": {"hfac": "hexafluoroacetylacetonate, C5HO2F6"}, "face": "η₂-CuAl(001)", "about": "Part of a network of reactions for the thermal atomic layer deposition of CuAl on itself. The slab was cut from the crystal at rev-vdW-DF2's lattice (a = 12.064, b = 4.085, c = 6.914 Å), and is 11.3 Å thick, with its lowest 70% of atoms held and Al and Cu outermost. That cell is monoclinic, with β = 124.9°. In rev-vdW-DF2 it had the lowest surface energy of 43 endings of 6 low-index faces that aren't polar, each in its smallest cell, at chemical potentials midway between those of the film's equilibria with its two neighbouring solids. In rev-vdW-DF2's tests of this slab with Cl, CO and an adatom, a finer k-mesh than the energies' moved an energy of adsorption by up to 0.02 eV (1.6%), a wider cell (where the site was the same) by 0.01 eV (1.1%), and more held layers by 0.05 eV (3.6%), where the percentages are of those energies' mean size. The film is taken to be this form of the crystal, though it may grow in another, or be amorphous.", "method": "Plane-wave PAW DFT in our DFT code. rev-vdW-DF2 made the structures and vibrations, from starts that learned potentials proposed, and r²SCAN+rVV10, optB88-vdW and RPBE are single points on those structures. optB88-vdW is close kin to rev-vdW-DF2, so their agreement shows little, and RPBE has no dispersion, so it binds large fragments too weakly. A star marks what is adsorbed. Each fragment is alone in its cell on a clean face, where a film that grows is crowded and rough. Energies are electronic, with no zero-point energy unless they say so. The slab is Al72Cu66, with its lowest 96 atoms held, in a cell of 1.48 nm² by 30 Å, with a dipole correction. Its k-mesh is 2×2 shifted for structures and 3×3 shifted for energies, which are extrapolated from a Gaussian smearing of 0.2 eV. Each energy had a search for lower electronic states. rev-vdW-DF2's also tested for a magnet, and the other methods have spin only where it found one. Reactants and products are each at their lowest found, and apart, from runs that aren't among those timed here.", "search": "The learned potential PET-MAD began 32 scans, and refined the lowest, which it also tried at 24 other places. Another learned potential climbed from 32 copies of the lowest tops.", "known_errors": ["Against 9 binding energies of H, O and small molecules on Ru, Rh and Ir, derived from measurements, the mean absolute error was 0.33 eV (29% of the mean size) in rev-vdW-DF2, 0.49 (43%) in r²SCAN+rVV10, 0.33 (29%) in optB88-vdW and 0.29 (25%) in RPBE. In rev-vdW-DF2, all of them were too strong. RPBE's error is mostly that of NH₃ and two alkanes, which it binds too weakly or not at all. In rev-vdW-DF2, 7 differences between them of over 0.2 eV (0.61 on average) were 25% off, and 100% had the right sign. So rev-vdW-DF2 missed our pass mark (0.2 eV and 25%, with differences under 50% off and 85% right in sign). Trends between faces are barely tested. No measured case had a halogen, a precursor or a large ligand, or was on Mo or a compound.", "In all 26 whole reactions that were checked against tabulated enthalpies (of metal halides, carbonyls and RuO₄), all four methods put the way from the gaseous precursor to the film too far uphill, by a mean 1.6 to 1.9 eV a molecule (47% to 57% of the mean size). Their spread doesn't show this error, and how it's shared among the steps is unknown.", "A random 162 steps were searched again on PET-MAD alone, about three times as hard and from another seed. In rev-vdW-DF2 its top was over 0.1 eV lower (about 14% of a typical barrier) in 24, and that much higher in 11. Only 10 of the lower ones were converged saddles that lead to the products, and those were at most 0.5 eV lower.", "As a test of the program alone, VASP made r²SCAN+rVV10 single points on the same structures for 1099 steps of smaller fragments without spin. Its barriers differed from our DFT code's by a mean 0.004 eV (0.6% of their mean size), and by at most 0.03."], "outcome": "Its barrier is unknown, which doesn't show that the step is slow. DFT converged no saddle on the lowest proposed path, and gave no sound estimate of its top.", "reaction_energy_eV": {"rev-vdW-DF2": 0.78, "r²SCAN+rVV10": 1.05, "optB88-vdW": 0.75, "RPBE": 0.57, "range": "0.48 eV, 61% of their mean size (0.30 eV without RPBE)", "signs": "agree"}, "notes": ["Whatever has over nine atoms other than H is in a wider cell than the rest. Each energy is taken against its own cell's clean slab."], "run_times": ["a search for a fragment's poses with the learned potential PET-MAD (154 atoms): 1,699 s on 16 vCPUs (AMD EPYC).", "a search for a step's saddles with the learned potential PET-MAD (154 atoms): 3,433 s on 16 vCPUs (Intel Xeon).", "rev-vdW-DF2 search for a saddle and its ends in our DFT code, with the learned potential PET-MAD choosing the steps, 3 runs (154 atoms): 1,202 to 24,792 s each on 16 vCPUs (AMD EPYC, Intel Xeon).", "rev-vdW-DF2 relaxation of a slab in our DFT code (138 atoms): 83 s on 16 vCPUs (AMD EPYC).", "rev-vdW-DF2 single point on a slab in our DFT code, with a search for lower electronic states, 2 runs (138 atoms): 58 to 892 s each on 16 vCPUs (AMD EPYC, Intel Xeon).", "r²SCAN+rVV10 single point on a slab in our DFT code, with a search for lower electronic states (138 atoms): 311 s on 16 vCPUs (AMD EPYC).", "optB88-vdW single point on a slab in our DFT code, with a search for lower electronic states (138 atoms): 238 s on 16 vCPUs (Intel Xeon).", "RPBE single point on a slab in our DFT code, with a search for lower electronic states (138 atoms): 166 s on 16 vCPUs (Intel Xeon).", "searches for saddles and their ends with a learned potential, and not DFT (154 atoms): 35 s on one shared H100.", "rev-vdW-DF2 relaxation of a held top in our DFT code, with the learned potential PET-MAD choosing the steps, 2 runs (154 atoms): 151 to 167 s each on 16 vCPUs (AMD EPYC)."]}